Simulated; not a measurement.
{"material": "P6₃/mmc BN(0001) on Im-3m W(111)", "what": "A dielectric film's permittivity, and the inverse capacitance of its ideal interface, calculated in r²SCAN+rVV10", "check_against_measurements": "The interface capacitance from this method failed its check against measurements, so it is only an ideal, abrupt interface's and shouldn't be taken for a real device's. On six measured capacitors it did worse than guessing, being about 60 m²/F too low for two of amorphous Al₂O₃, for which sapphire stood in, and from 7 too low to 9 too high for the others. The permittivities were far better than guessing, but also missed the bars that were set beforehand: the static one through a few crystals with soft modes, and the electronic one narrowly.", "cell": {"method": "Both lattices are from r²SCAN+rVV10 in VASP, and the electrode is strained to fit the film. This is the pair's smallest fit, whose faces needn't be those that would grow. The learned potential PET-MAD, with D3's dispersion, relaxed 32 placings and chose the endings and how the two lie. r²SCAN+rVV10 in our DFT code then relaxed the stack to 0.01 eV/Å, within any symmetry that it nearly had, and with the electrode's last 3 Å held where that potential left it. The DFT runs have no spin. It wasn't searched for unstable modes, and nothing tests whether the two would react.", "film": {"bulk_lattice_lengths_A": [2.502, 2.502, 6.471], "atoms": 48, "thickness_between_outer_atoms_A": 23.2, "plane_at_the_interface_before_relaxing": "3 B and 3 N"}, "electrode": {"bulk_lattice_lengths_A": [3.159, 3.159, 3.159], "atoms": 11, "thickness_between_outer_atoms_A": 9.1, "plane_at_the_interface_before_relaxing": "1 W", "strain_in_the_plane": "−3.0% and −3.0%"}, "shortest_distance_across": "2.35 Å, from the electrode's W to the film's N"}, "definitions": "The permittivity is along the film's normal. For a film of thickness t, 1/C per area is t/(ε ε₀) plus this one interface's inverse capacitance, and a capacitor's other interface adds its own. t counts from where the film would begin if all its atoms had the density of its middle, and each Å by which that plane is moved into the film adds 11.29/ε m²/F. A negative value only means that the film acts thinner than t. The added oxide thickness is the same quantity in Å of SiO₂. The electrode's imperfect screening is included. A small part of that, the Fermi level's rise within its bands, was worked out from its levels outside the program. Here t counts from 0.54 Å above the electrode's highest atom. Our DFT code's own output counts t from the input's dielectric_boundary, midway between the two sides, and lacks that small part, so it prints another value.", "with_relaxed_ions": {"method": "r²SCAN+rVV10, on 7×7 k-points with 0.15 eV of Gaussian smearing. A charged sheet over the film draws in 3×10¹² electrons per cm², and the values come from a straight line through the potential's change in the film. The ions relax in its field, at 0 K, with the film free along its normal and in shear but clamped in its plane. Constant forces cancel those that the first relaxation left.", "program": "Our DFT code (PAW, 500 eV)", "known_error": "The permittivity was a median of 4% from measurements at room temperature, on 39 crystals, but four of the five measured above 30 came out 18 to 110% too high. The inverse capacitance failed its check, and in trials on about 40 stacks a thicker film, a tighter relaxation or an electrode's finer k-mesh moved it by up to 0.8 m²/F, but for one that then fell into another structure.", "errors_from_the_lines_bend_and_any_leak_alone": {"permittivity": 0.004, "inverse_capacitance_m2_per_F": 0.05}, "static_permittivity": 3.25, "inverse_interface_capacitance_m2_per_F": -7.2, "added_oxide_thickness_A": -2.5}, "with_frozen_ions": {"method": "r²SCAN+rVV10, on 7×7 k-points with 0.15 eV of Gaussian smearing. A charged sheet over the film draws in 3×10¹² electrons per cm², and the values come from a straight line through the potential's change in the film. The ions are frozen.", "program": "Our DFT code (PAW, 500 eV)", "known_error": "The permittivity was 5% too high on average, against 36 measured crystals. This inverse capacitance wasn't compared with measurements. A k-mesh twice as fine moved it by up to 0.3 m²/F on ten electrodes. VASP repeated it within 0.5 on five of the six stacks that had a value in both codes.", "errors_from_the_lines_bend_and_any_leak_alone": {"permittivity": 0.003, "inverse_capacitance_m2_per_F": 0.06}, "electronic_permittivity": 2.73, "inverse_interface_capacitance_m2_per_F": -6.3, "added_oxide_thickness_A": -2.2}, "bulk_crystal": {"method": "The dielectric response of the film's bulk crystal in r²SCAN+rVV10, along the film's normal, at 0 K and in a fixed cell", "program": "our DFT code", "known_error": "Against measurements, the electronic value was 5% too high on average (41 crystals). The static one was a median of 5% off (43), but up to 60% too high where a mode is soft, and over three times too high in rutile.", "pressure_at_this_lattice_GPa": -0.4, "static_permittivity": 3.34, "electronic_permittivity": 2.77}, "structure": {"about": "As relaxed above. The first 48 atoms are the film's.", "cell_in_the_plane_A": [[0.0, 4.334], [-3.753, -2.167]], "symbols": "B N B N B N B N B N B N B N B N B N B N B N B N B N B N B N B N B N B N B N B N B N B N B N B N W W W W W W W W W W W", "positions_A": "-2.56 1.64 40.15; -1.31 0.92 40.16; -1.32 0.91 36.87; -2.57 1.63 36.87; -2.58 1.62 33.59; -1.32 0.90 33.59; -1.33 0.88 30.32; -2.58 1.61 30.32; -2.58 1.58 27.05; -1.33 0.86 27.05; -1.33 0.83 23.78; -2.58 1.55 23.78; -2.57 1.52 20.52; -1.32 0.80 20.51; -1.31 0.72 17.28; -2.58 1.43 17.16; -3.81 -0.53 40.15; -2.56 3.08 40.16; -2.57 3.08 36.87; -0.07 1.63 36.87; -3.83 -0.55 33.59; -2.58 -1.27 33.59; -2.58 -1.28 30.32; -3.83 -0.56 30.32; -3.83 -0.58 27.05; -2.58 -1.30 27.05; -2.58 -1.34 23.78; -3.83 -0.62 23.78; -3.82 -0.65 20.52; -2.57 -1.37 20.52; -2.54 -1.42 16.98; -0.07 1.47 17.19; -1.31 3.81 40.15; -3.81 0.92 40.16; -0.07 3.08 36.87; -1.32 3.80 36.87; -1.32 3.79 33.59; -0.07 3.06 33.59; -0.08 3.05 30.32; -1.33 3.77 30.32; -1.33 3.75 27.05; -0.08 3.03 27.05; -0.08 2.99 23.78; -1.33 3.72 23.78; -1.32 -0.65 20.51; -3.82 0.79 20.52; -0.08 2.92 17.37; -1.32 -0.70 17.44; -2.00 2.31 6.00; -3.25 0.14 6.77; -0.75 0.14 7.61; -2.00 2.31 8.58; -3.25 0.15 9.52; -0.75 0.15 10.48; -1.99 2.31 11.41; -3.25 0.15 12.36; -0.74 0.16 13.32; -2.00 2.34 14.20; -3.19 0.09 15.07"}, "run_times": ["structure search with the learned potential PET-MAD and D3 (59 atoms): 174 s on 16 vCPUs (AMD EPYC).", "r²SCAN+rVV10 relaxation of the stack in our DFT code (59 atoms): 327 s on 16 vCPUs (AMD EPYC).", "r²SCAN+rVV10 gating of the stack with frozen ions in our DFT code (59 atoms): 204 s on 16 vCPUs (AMD EPYC).", "r²SCAN+rVV10 gating of the stack with relaxed ions in our DFT code (59 atoms): 1,218 s on 16 vCPUs (AMD EPYC).", "r²SCAN+rVV10 dielectric response of the bulk crystal in our DFT code (4 atoms): 15 s on 16 vCPUs (AMD EPYC)."]}